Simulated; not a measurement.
{"formula": "NaCa4(BO3)3", "space_group": "Ama2", "property": "Seebeck coefficient against doping and temperature", "of": {"carriers": "holes"}, "method": {"name": "Boltzmann equation at a constant relaxation time, on HSE06's bands with spin–orbit coupling, as our own script fitted them to its levels and r²SCAN's", "program": "The DFT code and BoltzTraP2 26.3.1", "known_error": "In our only tests with gaps over 1 eV in r²SCAN, on three oxides and TiCoSb, whose gaps reach 2.2 eV, it fell short of all 14 measured coefficients, typically by a third. Our checks add no k-points between the lines that a note describes, so a value can occasionally be off by several times what they show, above all where many bands cross near an edge, as in a supercell."}, "notes": ["Each mass is that of one parabolic band with as many holes and the same conductivity or Seebeck coefficient.", "While one sign of carrier conducts, the coefficient depends on how the relaxation time changes with energy, and not on its length. The second set of values has scattering in proportion to the density of states, which in doped crystals missed measurements by more, nearly always falling short, and sometimes had the wrong sign.", "The highest power factor is sought among the dopings of 10¹⁷ to 10²¹ per cm³ that give the coefficient the carriers' own sign, and leave the Fermi level within 0.5 eV of the gap.", "Doping only moves the Fermi level in the static crystal's bands, which is crude at 10²¹ per cm³. Phonon drag and polarons are left out, and whether the crystal can be so doped or so heated isn't calculated.", "The remaining notes are on the crystal's structure and ground state.", "The gap in r²SCAN is typically 20 to 30% too narrow, by our tests."], "caution": "Some of these results are doubtful; see the notes after them.", "values": {"net_doping_per_cm3": [1e+18, 1e+19, 1e+20, 1e+21], "seebeck_coefficient_microvolt_per_K": {"300 K": [741, 543, 344, 144], "600 K": [772, 573, 374, 170], "900 K": [785, 587, 388, 183]}, "seebeck_coefficient_with_scattering_by_density_of_states_microvolt_per_K": {"300 K": [711, 513, 317, 134], "600 K": [763, 565, 366, 164], "900 K": [780, 582, 383, 179]}, "seebeck_coefficient_by_axis_microvolt_per_K": {"a": {"300 K": [750, 552, 353, 150], "600 K": [772, 573, 374, 168], "900 K": [781, 582, 383, 177]}, "b": {"300 K": [706, 508, 310, 129], "600 K": [810, 611, 414, 224], "900 K": [835, 636, 438, 239]}, "c": {"300 K": [682, 483, 284, null], "600 K": [738, 539, 341, null], "900 K": [null, null, null, null]}}, "conductivity_over_relaxation_time_1e18_per_ohm_m_s": {"300 K": [0.0034, 0.034, 0.34, 2.9], "600 K": [0.0021, 0.021, 0.21, 1.9], "900 K": [0.0015, 0.015, 0.15, 1.3]}, "conductivity_over_relaxation_time_by_axis_1e18_per_ohm_m_s": {"a": {"300 K": [0.0087, 0.087, 0.86, 7.8], "600 K": [0.0055, 0.055, 0.55, 4.9], "900 K": [0.0038, 0.038, 0.38, 3.4]}, "b": {"300 K": [0.00058, 0.0058, 0.055, 0.38], "600 K": [0.00037, 0.0037, 0.036, 0.34], "900 K": [0.00032, 0.0032, 0.032, 0.31]}, "c": {"300 K": [0.001, 0.01, 0.097, 0.62], "600 K": [0.00043, 0.0042, 0.041, null], "900 K": [null, null, null, null]}}, "fermi_level_below_the_valence_band_top_eV": {"300 K": [-0.17, -0.11, -0.05, 0.02], "600 K": [-0.39, -0.27, -0.15, -0.02], "900 K": [-0.62, -0.44, -0.26, -0.08]}, "conductivity_mass_in_electron_masses": {"300 K": [8.2, 8.2, 8.3, 9.6], "600 K": [13, 13, 14, 15], "900 K": [19, 19, 19, 22]}, "seebeck_mass_in_electron_masses": {"300 K": [6.8, 6.8, 6.7, 5.8], "600 K": [4.3, 4.3, 4.2, 3.7], "900 K": [3.2, 3.2, 3.1, 2.8]}, "highest_power_factor_over_relaxation_time_1e10_W_per_m_K2_s": {"300 K": 6.7, "600 K": 5.5, "900 K": 4.4}, "doping_at_that_power_factor_per_cm3": {"300 K": 6e+20, "600 K": 7e+20, "900 K": 8e+20}, "seebeck_coefficient_at_that_power_factor_microvolt_per_K": {"300 K": 192, "600 K": 201, "900 K": 205}, "gap_of_these_bands_eV": 5.91}, "structure": {"cell": {"a": 10.655, "b": 11.205, "c": 6.469}, "sites": [["Na", "4b", 0.25, 0.0727, 0.0051], ["Ca", "4a", 0, 0, 0.4318], ["Ca", "4b", 0.25, 0.3497, 0.205], ["Ca", "8c", 0.0282, 0.2861, 0.5719], ["B", "4a", 0, 0, 0.8558], ["B", "4b", 0.25, 0.1217, 0.4189], ["B", "4b", 0.25, 0.3286, 0.7792], ["O", "4a", 0, 0, 0.0672], ["O", "4b", 0.25, 0.0458, 0.5828], ["O", "4b", 0.25, 0.3602, 0.5744], ["O", "8c", 0.0284, 0.3964, 0.2506], ["O", "8c", 0.1389, 0.161, 0.3255], ["O", "8c", 0.1386, 0.3107, 0.885]], "relaxed_in": "r²SCAN", "starting_structure": "a measured one from the Crystallography Open Database"}, "ground_state": {"method": "r²SCAN", "program": "dft", "energy_above_hull_meV_per_atom": 3, "magnetic_order": "none"}, "notes_on_the_results": {"notes": ["The holes are so heavy that they may hop rather than move in bands, which the calculation assumes.", "The bands are r²SCAN's, corrected by a fit to HSE06's own levels at 37 k-points. Near the edges the fit misses a point that is left out of it by about 2 meV, on average.", "The bands have a gap of 5.91 eV, against a gap of 4.86 eV in r²SCAN with spin–orbit coupling.", "Within 0.3 eV of their top, the valence bands have maxima at the zone-boundary point k = (0, 1, 0) (one valley), at Γ (one valley, 0.01 eV lower) and at the zone-boundary point k = (0.5, 0, 0) (one valley, in one spin–orbit branch, 0.11 eV lower). Here k is in the reciprocal axes of the conventional cell. Valleys with a barrier of under 15 meV between them count as one. Where the coupling parts the spins, a valley that is named for a point may lie beside it. Where two bands cross, the interpolation can make the crossing look like a valley.", "The sums count the calculated bands' states within 1.2 eV of the band edges, with BoltzTraP2's limit on the Fermi function's argument (fd._FD_XMAX) set to 60. For the second set, our script finds the mean squared velocity at each energy in bins of 0.005 meV, on up to eight randomly shifted k-meshes.", "BoltzTraP2 interpolated the bands from 296 k-points that symmetry leaves distinct, and misses further points near the edges by about 1 meV. The crystal's lattice planes lie up to 10.7 Å apart, so each k-point near a band edge was put on a line of 12 across the zone, at right angles to those planes. As a check, the sums were repeated with lines of half as many, and with a Fourier series that is smoother from one line to the next, each time with other random shifts. That changes the given tables of Seebeck coefficients and conductivities by 4% or less, with a coefficient's size taken as at least 86 μV/K and at most 500. Any that it changes by over 5%, or doesn't give, is null, as is an axis's coefficient wherever its conductivity is. So is any mass or power factor that rests on one, or itself changes by over 10%, or whose best doping isn't settled.", "The values without an axis are for grains of all orientations side by side. It can conduct under 5% as well along b as it does at best, so the coefficient there is of little use."]}, "run_times": {"this_property": ["r²SCAN+SOC single point with band energies, 6 runs (34 atoms, 24 k-points): from 20 s (bands at 12 k-points) to 2.1 min (bands at 72 k-points) on 16 vCPUs, summing to 5.5 min.", "Gaussian-process model of a hybrid's correction to the bands, 3 runs: 1 s each on 4 vCPUs (AMD EPYC), summing to 3 s.", "HSE06+SOC single point with band energies, 5 runs (34 atoms, 16 k-points, bands at 6 k-points, light settings): 2.7 to 5.0 min each on 32 vCPUs (Intel Xeon), summing to 18 min.", "r²SCAN+SOC single point with band energies, 3 runs (34 atoms, 24 k-points): from 2.0 min (bands at 66 k-points) to 4.7 min (bands at 65 k-points) on 16 vCPUs (Intel Xeon), summing to 10 min.", "BoltzTraP2, band interpolation and Boltzmann transport, 3 runs (34 atoms, 34 bands): from 56 s to 75 s (both of those: 296 irreducible k-points) on 4 vCPUs (AMD EPYC), summing to 3.3 min.", "BoltzTraP2, band interpolation and search for valleys (34 atoms, 34 bands, 105 irreducible k-points): 4 s on 4 vCPUs (AMD EPYC).", "Together these used 14 vCPU-hours."]}}